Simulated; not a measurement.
{"formula": "KAg2Br3", "space_group": "Pmmn", "property": "electric field gradients and quadrupole couplings", "method": {"name": "r²SCAN+rVV10", "program": "dft", "known_error": "In our tests on 74 crystals, 83 quadrupole couplings of various elements lay typically 10% from the measured ones, and within 25% four times in five, though small ones can be far off."}, "notes": ["The gradients are for atoms at rest. Vzz is the tensor's principal value of largest size. A coupling is the size of eQVzz/h, for the isotope's tabulated quadrupole moment Q (Stone, IAEA, INDC(NDS)-0833, 2021). A site's number counts its element's sites in the structure's order.", "The remaining notes are on the crystal's structure and ground state.", "r²SCAN+rVV10 puts Cu's and Ag's filled d levels too high, so such a compound's gap is typically 1 to 2 eV too narrow, and can close."], "caution": "Some of these results are doubtful; see the notes after them.", "values": {"sites": {"K": {"Vzz_1e21_V_per_m2": 0.62, "asymmetry": 0.97, "isotope": "39K", "quadrupole_coupling_size_MHz": 0.908, "highest_NQR_line_MHz": 0.521}, "Ag": {"Vzz_1e21_V_per_m2": -7.84, "asymmetry": 0.15}, "Br1": {"Vzz_1e21_V_per_m2": -13.9, "asymmetry": 0.92, "Vzz_axis": "along a", "isotope": "79Br", "quadrupole_coupling_size_MHz": 104, "highest_NQR_line_MHz": 58.7}, "Br2": {"Vzz_1e21_V_per_m2": 6.3, "asymmetry": 0.29, "Vzz_axis": "towards a neighbouring Ag", "isotope": "79Br", "quadrupole_coupling_size_MHz": 47.0, "highest_NQR_line_MHz": 23.8}}}, "structure": {"origin_choice": 2, "cell": {"a": 6.058, "b": 12.872, "c": 4.313}, "sites": [["K", "2a", 0.25, 0.25, 0.241], ["Ag", "4e", 0.25, 0.5726, 0.2325], ["Br", "2b", 0.25, 0.75, 0.5475], ["Br", "4e", 0.25, 0.0606, 0.7592]], "relaxed_in": "r²SCAN+rVV10", "starting_structure": "a calculated one from the Alexandria database"}, "ground_state": {"method": "r²SCAN+rVV10", "program": "dft", "energy_above_hull_meV_per_atom": 33, "magnetic_order": "none"}, "notes_on_the_results": {"notes": ["By Löwdin's projections, Br1's p orbital along the axis of Vzz holds 1.94 electrons, and the two across it 1.84 each on average; Br2's p orbital along the axis of Vzz holds 1.84 electrons, and the two across it 1.89 each on average. These counts move charge from anions to cations, so they compare only between sites with like neighbours, and to about 0.03 electron. In our tests an imbalance of under 0.2 electron followed the gradient poorly.", "Where the asymmetry is near 1, Vzz's sign and axis say little."]}, "run_times": {"this_property": ["r²SCAN+rVV10 single point with electric field gradients (12 atoms, 120 k-points): 34 s on 4 vCPUs (Intel Xeon).", "r²SCAN+rVV10 single point (12 atoms, 120 k-points): 36 s on 4 vCPUs (Intel Xeon).", "Together these used 4.7 vCPU-minutes."]}}